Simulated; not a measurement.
{"formula": "NaBiO3", "space_group": "R-3", "property": "electronic permittivity and Born charges", "method": {"name": "HSE06 perturbation theory, with the ions held, on the structure from r²SCAN", "program": "dft", "known_error": "In our tests of HSE06 on 19 crystals without moments, the electronic permittivity was typically 2% from the measured one, and at worst 35% too low."}, "notes": ["The indices and the reflectance, at normal incidence, hold well below the gap and above the vibrations, and the polarisability is by Clausius and Mossotti's relation. A single permittivity is a mean over directions, and the single index and the reflectance follow from the mean electronic permittivity. The principal indices are listed lowest first, and the birefringence is their spread.", "Tensors have x along a and y in the plane of a and b, and a Born tensor is that of the atom at its site's listed position, with a row for each direction of the field.", "The structure's stability wasn't tested in HSE06.", "The values leave out spin–orbit coupling.", "The remaining notes are on the crystal's structure and ground state.", "The gap in r²SCAN is typically 20 to 30% too narrow, by our tests."], "values": {"electronic_permittivity": 3.77, "refractive_index": 1.94, "principal_refractive_indices": [1.701, 2.052, 2.052], "birefringence": 0.35, "reflectance_below_the_gap": 0.103, "electronic_polarisability_Å3_per_formula_unit": 8.21, "electronic_permittivity_tensor": [[4.21, 0, 0], [0, 4.21, 0], [0, 0, 2.89]], "born_charges_e": [{"site": "Na", "mean": 1.2, "tensor": [[1.08, 0.04, 0], [-0.04, 1.08, 0], [0, 0, 1.42]]}, {"site": "Bi", "mean": 4.38, "tensor": [[5.33, 0.05, 0], [-0.05, 5.33, 0], [0, 0, 2.48]]}, {"site": "O", "mean": -1.86, "tensor": [[-2.44, -0.64, -0.06], [-0.58, -1.84, -0.09], [0.13, -0.18, -1.3]]}]}, "structure": {"cell": {"a": 5.586, "c": 15.893}, "sites": [["Na", "6c", 0, 0, 0.1388], ["Bi", "6c", 0, 0, 0.3433], ["O", "18f", 0.0169, 0.3869, 0.9254]], "relaxed_in": "r²SCAN", "starting_structure": "a measured one from the Crystallography Open Database"}, "ground_state": {"method": "r²SCAN", "program": "dft", "energy_above_hull_meV_per_atom": 0, "magnetic_order": "none"}, "run_times": {"this_property": ["HSE06 single point (10 atoms, 50 k-points): 8 s on 16 vCPUs (AMD EPYC).", "HSE06 DFPT permittivity and Born charges with their ground state (10 atoms, 50 k-points, further k-points of its own for the field's response): 33 s on 16 vCPUs (AMD EPYC).", "Together these used 11 vCPU-minutes."]}}